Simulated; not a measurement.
{"formula": "Ba2SrTeO6", "space_group": "Fm-3m", "property": "electronic permittivity and Born charges", "method": {"name": "HSE06 perturbation theory, with the ions held, on the structure from r²SCAN", "program": "dft", "known_error": "In our tests of HSE06 on 19 crystals without moments, the electronic permittivity was typically 2% from the measured one, and at worst 35% too low."}, "notes": ["The indices and the reflectance, at normal incidence, hold well below the gap and above the vibrations, and the polarisability is by Clausius and Mossotti's relation.", "Tensors have x along a and y in the plane of a and b, and a Born tensor is that of the atom at its site's listed position, with a row for each direction of the field.", "The values leave out spin–orbit coupling.", "The remaining notes are on the crystal's structure and ground state.", "The gap in r²SCAN is typically 20 to 30% too narrow, by our tests."], "caution": "Some of these results are doubtful; see the notes after them.", "structure": {"cell": {"a": 8.605}, "sites": [["Ba", "8c", 0.25, 0.25, 0.25], ["Sr", "4a", 0, 0, 0], ["Te", "4b", 0.5, 0.5, 0.5], ["O", "24e", 0.2761, 0, 0]], "relaxed_in": "r²SCAN", "starting_structure": "a calculated one from the Open Quantum Materials Database"}, "values": {"electronic_permittivity": 3.5, "refractive_index": 1.87, "principal_refractive_indices": [1.872, 1.872, 1.872], "birefringence": 0.0, "reflectance_below_the_gap": 0.092, "electronic_polarisability_Å3_per_formula_unit": 17.3, "electronic_permittivity_tensor": [[3.5, 0, 0], [0, 3.5, 0], [0, 0, 3.5]], "born_charges_e": [{"site": "Ba", "mean": 2.72}, {"site": "Sr", "mean": 2.79}, {"site": "Te", "mean": 4.9}, {"site": "O", "mean": -2.19, "tensor": [[-2.88, 0, 0], [0, -1.84, 0], [0, 0, -1.84]]}]}, "ground_state": {"method": "r²SCAN", "program": "dft", "energy_above_hull_meV_per_atom": 8, "magnetic_order": "none"}, "notes_on_the_results": {"notes": ["The structure's stability wasn't tested in HSE06. In r²SCAN a vibration at Γ is imaginary, at 102i cm⁻¹.", "The remaining notes are on the crystal's structure and ground state.", "The crystal lies 8 meV per atom above another structure of this formula, one from the Materials Project in space group R-3."]}, "run_times": {"this_property": ["HSE06 single point (10 atoms, 16 k-points): 6 s on 16 vCPUs (Intel Xeon).", "HSE06 DFPT permittivity and Born charges with their ground state (10 atoms, 16 k-points, further k-points of its own for the field's response): 21 s on 16 vCPUs (Intel Xeon).", "Together these used 7.2 vCPU-minutes."]}}